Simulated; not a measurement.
{"film": "amorphous Si₄O₅N₂", "guest": "Li", "charge": "+1", "method": "Plane-wave PAW DFT in our DFT code, at Γ, in fixed periodic cells with one added atom of the guest. Many starts were proposed by a learned potential, and r²SCAN found every structure here, with a cutoff of 330 eV, coarse grids and a held total spin. Energies are single points at those structures, with a free spin and the program's search for lower electronic states, in r²SCAN, r²SCAN+rVV10 and PBEsol at 570 eV, and in HSE06 and DD-PBE0 at 510 eV. (The cutoffs are smooth, and the program's warnings quote their upper ends, 10% higher.) Another method may prefer another site, spin or path than r²SCAN's. DD-PBE0 is PBE0 with 1/ε∞ of exact exchange, here 0.39. A full shell with a wide gap was tested for a magnetic state only in r²SCAN. There is no spin–orbit coupling, and no thermal or zero-point term. A cell's highest filled and lowest empty Kohn–Sham levels are given where they lie at the guest, shifted for its images, which can put them outside the gap.", "cells": "The film is modelled by 6 periodic cells, with no surface, which were chosen from 32 for a low energy, a wide gap and few dangling bonds. First learned NEP potentials quenched them from the melt at a median rate of about 4 K/ps and a chosen density, with springs against gas molecules, and the learned PET-MAD-S 1.6 annealed those. r²SCAN, in an earlier build of our DFT code, then aged each by keeping whichever of over 100 local disturbances lowered it, and r²SCAN+rVV10 relaxed it to zero stress. This record uses 2 of them.", "check_against_measurements": "This film and charge haven't been checked. In the method's main check, which it missed, singly charged ions' barriers in SiO₂ and As₂Se₃ were about a quarter too low. Six looser comparisons were from 56% too low to 31% too high, and four disputed or doubtful measurements were missed by factors of 2 to 9.", "known_errors": "Cells' barriers scatter by a median 21% of their mean. A missed chain leaves a barrier too high, and a missed site too low. Searched twice as hard from another seed, 11 barriers under 2.8 eV moved by a mean of 7% (37% at worst). Higher ones are usually too high: 11 moved by a mean of 12% (39% at worst), mostly downwards. The RPA, at r²SCAN's structures, differed from 113 full shells' barriers by a mean of 4%, and VASP's r²SCAN from 14 barriers by 1%. In cells four times as large, 9 barriers at charge +1 moved by a mean of 1.4%, and 3 other saddles weren't found again. Real films have rarer and deeper traps, and other defects, than a few small cells do.", "film_alone": {"atoms_in_a_cell": {"N": 20, "O": 50, "Si": 40}, "density_g_per_cm3": 2.5, "r²SCAN_permittivity_at_Γ_as_a_median_of_three_cells": {"static": 4.71, "optical": 2.55}, "gap_at_Γ_eV": {"r²SCAN": 4.7, "r²SCAN+rVV10": 4.6, "PBEsol": 4.09, "HSE06": 5.65, "DD-PBE0": 7.7}}, "definitions": "A cell's barrier is the highest top on the lowest chain of hops found that takes the guest from its lowest site to a site at least 10 Å away, and counts from the lowest site. The search, in r²SCAN, pulled the guest from the low sites in many directions, ran elastic bands between some of them, converged the saddles that mattered, and relaxed to both sides of each. The other methods were run only at the first site and r²SCAN's one or two highest tops, so they can miss their own highest. It's that atom's own barrier, with no field and no other defect. The charge is the whole cell's, and the barrier has no correction for its images. The film's strain energy is that of its atoms as they stand, with the guest taken away, over the untouched film. Its lasting change compares the last site with the first, each emptied and relaxed. Two of the film's atoms count as bonded up to 0.33 Å over their covalent radii's sum, unless both are Si, Ge, B or P and they share two or more N, O or C neighbours. A bond is listed as broken or made only if their distance also changes by over 0.5 Å, and a metal's contacts with metals, Si or Ge aren't listed.", "this_charge's_mean_energy_over_the_stablest_at_mid-gap_eV": {"r²SCAN": 0.0, "HSE06": 0.0}, "mean_barrier_eV": {"r²SCAN": 0.69, "r²SCAN+rVV10": 0.7, "PBEsol": 0.67, "HSE06": 0.68, "DD-PBE0": 0.67}, "methods_spread_percent_of_r²SCAN's": 4, "methods_agree_on_the_cells'_order": true, "rates": {"about": "log₁₀ of the rate a second of such a move, from each method's mean barrier, with an assumed prefactor of 10¹³ a second, no field, and the film and the charge unchanged. An error of 0.2 eV is 1.5 powers of ten at 400 °C.", "100 °C": {"r²SCAN": 3.7, "r²SCAN+rVV10": 3.5, "PBEsol": 4.0, "HSE06": 3.8, "DD-PBE0": 4.0, "r²SCAN's_slowest_and_fastest_cells": [2.6, 4.7]}, "400 °C": {"r²SCAN": 7.8, "r²SCAN+rVV10": 7.8, "PBEsol": 8.0, "HSE06": 7.9, "DD-PBE0": 8.0, "r²SCAN's_slowest_and_fastest_cells": [7.2, 8.4]}}, "by_cell": {"cell 1": {"search": "168 pulls and 17 bands met 35 sites and 11 converged saddles, in 4,737 force calls, of which the last 3,810 gained little or nothing.", "barrier_eV": {"r²SCAN": 0.77, "r²SCAN+rVV10": 0.78, "PBEsol": 0.76, "HSE06": 0.74, "DD-PBE0": 0.7, "RPA on r²SCAN's orbitals, at Γ only, with a screening cutoff of 400 eV": 0.75}, "r²SCAN": {"lowest_site": {"film's_bonds_changed": "none", "neighbours_Å": "N 2.05, O 2.10, O 2.42", "guest's_Bader_charge_e": 0.93, "cell's_moment_μB": 0, "film's_strain_energy_eV": 0.41, "atoms_within_3.6_Å_of_the_guest_xyz": "N -0.54 -1.84 0.71; O -1.78 0.94 -0.61; O 0.72 -0.31 2.29; N -0.28 0.73 -2.74; Si 0.02 -1.78 2.36; Si -2.18 -1.59 1.47; Si -1.93 0.95 -2.27; O -2.77 -0.11 1.56; Si -3.09 0.88 0.35; Si -1.29 -3.21 -0.06; O 3.13 1.45 0.73"}, "highest_top": {"distance_from_the_lowest_site_Å": 6.6, "film's_bonds_changed_since_then": "none", "neighbours_Å": "O 1.88, O 1.94, O 2.52", "guest's_Bader_charge_e": 0.92, "cell's_moment_μB": 0, "film's_strain_energy_eV": 0.51, "atoms_within_3.6_Å_of_the_guest_xyz": "O 0.50 1.13 -1.42; O 1.19 0.01 1.53; O -1.28 -0.05 2.17; Si 0.14 -0.80 2.49; O 2.66 -0.01 -0.47; Si -0.91 1.68 -2.07; Si 2.18 1.25 -1.41; O 0.07 -2.26 1.80; O -2.97 0.01 0.18; Si 2.80 0.00 1.15; N -2.00 0.36 -2.36; O -1.66 2.58 -0.94; Si -2.74 -0.63 1.66"}, "hops": [{"top_eV": 0.46, "neighbours_at_the_top_Å": "O 2.02, O 2.15", "next_site_eV": 0.2, "neighbours_there_Å": "O 1.88, O 2.00, N 2.11", "guest_moves_Å": 3.5, "film's_largest_move_Å": 0.2}, {"top_eV": 0.51, "neighbours_at_the_top_Å": "O 2.08, O 2.19", "next_site_eV": 0.41, "neighbours_there_Å": "O 2.08, O 2.16, O 2.24, O 2.40", "guest_moves_Å": 3.9, "film's_largest_move_Å": 0.2}, {"top_eV": 0.77, "neighbours_at_the_top_Å": "O 1.88, O 1.94, O 2.52", "next_site_eV": 0.37, "neighbours_there_Å": "O 2.11, O 2.14, O 2.16, O 2.35", "guest_moves_Å": 5.0, "film's_largest_move_Å": 0.2, "lesser_sites_passed": 1}, {"top_eV": 0.57, "neighbours_at_the_top_Å": "O 2.05, N 2.47, O 2.53", "next_site_eV": 0.53, "neighbours_there_Å": "O 2.10, O 2.12, N 2.29", "guest_moves_Å": 3.6, "film's_largest_move_Å": 0.2, "lesser_sites_passed": 1}], "film's_bonds_changed_at_the_end": "none", "lasting_change_in_the_film_eV": 0.0}}, "cell 2": {"search": "173 pulls and 10 bands met 31 sites and 20 converged saddles, in 5,123 force calls, of which the last 3,711 gained little or nothing.", "barrier_eV": {"r²SCAN": 0.61, "r²SCAN+rVV10": 0.62, "PBEsol": 0.58, "HSE06": 0.62, "DD-PBE0": 0.63}, "r²SCAN": {"lowest_site": {"film's_bonds_changed": "none", "neighbours_Å": "O 1.95, O 2.08, N 2.30, O 2.32", "guest's_Bader_charge_e": 0.92, "cell's_moment_μB": 0, "film's_strain_energy_eV": 0.45, "atoms_within_3.6_Å_of_the_guest_xyz": "O -1.18 0.82 1.32; O 1.09 1.59 -0.77; N -0.12 -2.10 -0.95; O 1.34 -1.37 1.31; O -1.26 -1.62 1.85; Si 1.29 -2.45 0.08; Si -1.29 -0.19 2.61; O 1.42 -0.69 -2.51; O -1.19 2.81 -0.33; Si 0.10 -1.66 -2.60; Si -1.88 2.29 1.06; Si 0.35 3.09 -0.81; Si 2.76 1.54 -0.69; N 0.15 -0.24 3.46; O 3.34 0.09 -1.02; Si 1.21 -1.49 2.94"}, "highest_top": {"distance_from_the_lowest_site_Å": 8.7, "film's_bonds_changed_since_then": "none", "neighbours_Å": "O 2.05, O 2.08, O 2.15, N 2.58", "guest's_Bader_charge_e": 0.92, "cell's_moment_μB": 0, "film's_strain_energy_eV": 0.58, "atoms_within_3.6_Å_of_the_guest_xyz": "O -0.48 1.94 0.45; O 1.37 -1.47 0.50; O -2.15 0.02 0.04; Si -1.93 1.65 -0.30; O 2.50 0.38 -0.53; N 0.30 -1.37 -2.17; Si 1.05 -2.29 -0.93; Si 2.57 -0.40 0.94; O -0.34 -0.30 2.81; O -1.63 1.68 -1.88; N 2.25 0.52 2.36; Si 0.79 0.83 3.24; Si -3.17 -1.16 0.66; Si -0.10 3.11 1.56; O 0.06 -3.49 -0.53"}, "hops": [{"top_eV": 0.56, "neighbours_at_the_top_Å": "O 1.99, O 2.00, O 2.33, O 2.50", "next_site_eV": 0.18, "neighbours_there_Å": "O 1.99, O 2.01, N 2.17", "guest_moves_Å": 3.6, "film's_largest_move_Å": 0.2, "lesser_sites_passed": 1}, {"top_eV": 0.53, "neighbours_at_the_top_Å": "O 1.96, O 2.31, O 2.32, O 2.35", "next_site_eV": 0.06, "neighbours_there_Å": "O 1.93, O 1.93, O 1.95, O 2.21, O 2.50", "guest_moves_Å": 4.0, "film's_largest_move_Å": 0.2}, {"top_eV": 0.59, "neighbours_at_the_top_Å": "O 1.98, O 2.04", "next_site_eV": 0.29, "neighbours_there_Å": "O 2.03, O 2.20, O 2.30, O 2.50", "guest_moves_Å": 4.6, "film's_largest_move_Å": 0.3, "lesser_sites_passed": 1}, {"top_eV": 0.46, "neighbours_at_the_top_Å": "O 1.99, N 2.50", "next_site_eV": 0.32, "neighbours_there_Å": "O 1.99, O 2.02", "guest_moves_Å": 2.9, "film's_largest_move_Å": 0.3}, {"top_eV": 0.57, "neighbours_at_the_top_Å": "O 1.88, O 1.94, O 2.44", "next_site_eV": 0.38, "neighbours_there_Å": "O 1.95, O 2.00, O 2.00, O 2.13", "guest_moves_Å": 2.6, "film's_largest_move_Å": 0.3}, {"top_eV": 0.61, "neighbours_at_the_top_Å": "O 2.05, O 2.08, O 2.15, N 2.58", "next_site_eV": 0.18, "neighbours_there_Å": "O 1.99, O 2.01, N 2.17", "guest_moves_Å": 4.1, "film's_largest_move_Å": 0.3, "lesser_sites_passed": 1}], "film's_bonds_changed_at_the_end": "none", "lasting_change_in_the_film_eV": 0.0}}}, "run_times": ["further relaxations at one charge, in r²SCAN at the searches' cutoff, in our DFT code, 2 runs (111 atoms): 810 to 952 s each on 8 vCPUs (AMD EPYC).", "a stretch of the search for hops, in r²SCAN at the searches' cutoff, in our DFT code, 3 runs (111 atoms): 2,475 to 7,479 s each on 16 vCPUs (AMD EPYC 9755, Intel Xeon, Intel Xeon 6975P-C).", "bands that could complete a lower chain, in r²SCAN at the searches' cutoff, in our DFT code (111 atoms): 35 s on one H100.", "single points in r²SCAN, with the search for lower states, in our DFT code, 6 runs (110 to 111 atoms): 214 to 319 s each on 8 vCPUs (AMD EPYC, AMD EPYC 9755, Intel Xeon).", "single points in r²SCAN, then r²SCAN+rVV10, then PBEsol, with the search for lower states, in our DFT code, 5 runs (111 atoms): 86 to 97 s each on 8 vCPUs (AMD EPYC, AMD EPYC 9755, Intel Xeon).", "single points in HSE06, then DD-PBE0, with the search for lower states, in our DFT code, 2 runs (111 atoms): 15 to 18 s each on one H100.", "relaxations of the film with the guest taken out, in r²SCAN at the searches' cutoff, in our DFT code, 2 runs (110 atoms): 125 to 648 s each on 4 vCPUs (Intel Xeon).", "single point with r²SCAN, then the RPA, in our DFT code, 2 runs (111 atoms): 44 to 45 s each on one H100.", "single points in HSE06, then DD-PBE0, with the search for lower states, in our DFT code, 3 runs (111 atoms): 155 to 206 s each on 16 vCPUs (AMD EPYC, AMD EPYC 9755, Intel Xeon)."]}